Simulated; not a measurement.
{"formula": "MnSnTe4", "space_group": "P2/m", "property": "one free layer's structure and bands, and the energy to peel it off the crystal", "method": {"name": "r²SCAN+rVV10", "program": "dft", "known_error": "Layers with moments or a Hubbard U are all but untested against measurement, and in our tests of r²SCAN+rVV10 on others its exfoliation energies lay within the wide scatter of measurements for three crystals and 35% under the one measurement for a fourth, and of gapless layers only graphene has been compared, whose work function it put 0.3 eV too low."}, "notes": ["The layer's values leave out spin–orbit coupling.", "The free layer keeps the order of spins that it has within the crystal, and no other was tried.", "r²SCAN can give a metal moments that the real one lacks, so the layer's may be false, and so may the bands that it has with them.", "The shortest contact between the crystal's layers is Te–Te.", "The layer was relaxed with about 14 Å of vacuum between its images, keeping its symmetry, and wasn't tested for distortions or unstable vibrations. Its cell is converged to about 0.3% by its stress, with any steps made between relaxations in fixed cells.", "The space group and the ground state are the bulk crystal's, as are the sizes of the errors in the later notes, though their warnings about the method hold for the layer too.", "The remaining notes are on the crystal's structure and ground state.", "r²SCAN+rVV10 can give a metal moments that are too large, or that the real one lacks, and can choose the wrong order."], "caution": "Some of these results are doubtful; see the notes after them.", "values": {"exfoliation_energy_meV_per_Å2": 20.4, "exfoliation_energy_meV_per_atom": 96, "exfoliation_energy_from_a_better_stacking_meV_per_Å2": 22.4, "layer_band_gap_eV": 0.0, "layer_states_at_fermi_level_per_eV_per_atom": 0.35, "layer_work_function_eV": 5.13, "layer_magnetic_order": "ferromagnetic", "layer_net_moment_μB_per_formula_unit": 2.86, "layer_thickness_between_outermost_nuclei_Å": 3.39, "layer_strain_when_freed_percent": {"least": -1.6, "greatest": -1.4}, "layer_spacing_in_the_crystal_Å": 6.29, "shortest_contact_between_layers_Å": 3.63}, "structure": {"free_layer": {"layer_group_in_its_standard_setting": "p2/m11", "cell": {"a": 3.926, "b": 6.957, "gamma": 90.0}, "columns": ["element", "x", "y", "height_Å", "moment_within_its_sphere_μB"], "atoms": [["Mn", 0.0, 0.0, 0.0, 3.5], ["Sn", 0.5, 0.5, 0.0, 0.01], ["Te", 0.0, 0.695, -1.693, -0.07], ["Te", 0.5, 0.1464, -1.594, -0.16], ["Te", 0.5, 0.8536, 1.594, -0.16], ["Te", 0.0, 0.305, 1.693, -0.07]], "relaxed_in": "r²SCAN+rVV10"}, "bulk_crystal": {"cell": {"a": 6.679, "b": 3.988, "c": 7.056, "beta": 109.55}, "sites": [["Mn", "1a", 0, 0, 0], ["Sn", "1f", 0, 0.5, 0.5], ["Te", "2m", 0.264, 0, 0.7768], ["Te", "2n", 0.2513, 0.5, 0.2275]], "relaxed_in": "r²SCAN+rVV10", "starting_structure": "a calculated one from the Alexandria database"}}, "ground_state": {"method": "r²SCAN+rVV10", "program": "dft", "energy_above_hull_meV_per_atom": 55, "magnetic_order": "ferromagnetic"}, "notes_on_the_results": {"notes": ["By an estimate from runs of rigid layers, the crystal would gain 2.0 meV/Å² by sliding its layers to another stacking."]}, "run_times": {"this_property": ["r²SCAN+rVV10 single point, 11 runs (6 atoms, spin-polarised): from 13 s (112 k-points, cell with vacuum) to 68 s (1,232 k-points) on 16 vCPUs (AMD EPYC), summing to 7.4 min.", "r²SCAN+rVV10 relaxation in a fixed cell, 4 runs (6 atoms, 112 k-points, spin-polarised, cell with vacuum): from 20 s (4 steps) to 24 s (5 steps) on 16 vCPUs (AMD EPYC), summing to 86 s.", "r²SCAN+rVV10 single point with band energies (6 atoms, 112 k-points, bands at 148 k-points, spin-polarised, cell with vacuum): 26 s on 16 vCPUs (AMD EPYC).", "Together these used 2.5 vCPU-hours."]}}